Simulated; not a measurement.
{"formula": "TlAgTe2", "space_group": "I-4m2", "property": "relaxed structure and ground state", "method": {"name": "PBE+D3", "program": "dft", "in_general": "The crystal is relaxed with density functional theory in a plane-wave PAW code, using PBE+D3, with spin. That is PBE, a GGA functional, with the D3(BJ) correction for dispersion forces. DFT starts from a learned potential's guess (PET-MAD or PET-OMat) where that lies near the starting structure, and from the starting structure too where the guess goes far. A few collinear magnetic orders are tried wherever a moment survives, and the relaxation keeps the starting symmetry unless such an order lowers it. All this is at 0 K, for perfectly ordered crystals, without zero-point energy, spin–orbit coupling or a Hubbard U."}, "caution": "Some of these results are doubtful; see the notes after them.", "values": {"volume_Å3_per_atom": 28.2, "density_g_per_cm3": 8.35, "formation_energy_eV_per_atom": -0.006, "band_gap_eV": 0.0, "magnetic_order": "none"}, "structure": {"cell": {"a": 3.417, "c": 19.323}, "sites": [["Tl", "2a", 0, 0, 0], ["Ag", "2c", 0, 0.5, 0.25], ["Te", "4e", 0, 0, 0.3653]], "relaxed_in": "PBE+D3", "starting_structure": "a calculated one from the Materials Project", "before_relaxation": {"space_group": "I-4m2", "cell": {"a": 3.569, "c": 19.01}, "sites": [["Tl", "2a", 0, 0, 0], ["Ag", "2c", 0, 0.5, 0.25], ["Te", "4e", 0, 0, 0.3653]]}}, "notes_on_the_results": {"notes": ["Relaxed TlAgTe₂: space group I-4m2, 4 atoms in the primitive cell, 28.20 Å³ per atom, 8.35 g/cm³", "Neighbours: Tl has 4 Tl at 3.42 Å and 8 Te at 3.55 Å. Ag has 4 Te at 2.81 Å and 4 Ag at 3.42 Å. Te has 2 Ag at 2.81 Å (75° apart) and 4 Tl at 3.55 Å.", "Formation energy: −0.006 eV per atom, from hcp Tl (space group P6_3/mmc), fcc Ag (space group Fm-3m) and trigonal Te (space group P3_121).", "Magnetism: no moments. No lower state came from starting with parallel spins.", "Band gap (PBE+D3): none, so it is a metal. The density of states at the Fermi level, averaged over about 0.1 eV, is 0.38 per eV per atom."], "on_the_method": {"caveats": ["This structure dates from 1964 and is doubtful: its published cell changes greatly when it is relaxed."]}}, "run_times": {"this_calculation": ["The learned potential PET-MAD, first guess at the structure, which DFT may not use (4 atoms): 10 s on 4 vCPUs (AMD EPYC).", "PBE+D3 single point, 4 runs (4 atoms): from 3 s (100 k-points, spin-polarised) to 18 s (288 k-points, spin-polarised, light settings) on 4 vCPUs, summing to 33 s.", "PBE+D3 relaxation (4 atoms, 324 k-points, 14 steps): 43 s on 4 vCPUs (AMD EPYC).", "PBE+D3 relaxation (4 atoms, 2,048 k-points, 9 steps): 40 s on 16 vCPUs (AMD EPYC).", "PBE+D3 single point with band energies (4 atoms, 400 k-points, bands at 198 k-points): 24 s on 4 vCPUs (Intel Xeon).", "s-dftd3, D3 dispersion energies at several volumes (4 atoms): 1 s on 4 vCPUs (AMD EPYC).", "Together these used 18 vCPU-minutes."]}}